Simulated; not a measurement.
{"formula": "Na4Ni3Sb2O10", "space_group": "C2/m", "property": "magnetic ground state among collinear orders", "method": {"name": "r²SCAN+U (U = 2.4 eV on Ni)", "program": "dft", "known_error": "On oxides and halides with a U in our tests, it told rightly whether a magnet has a net moment or is an antiferromagnet in 158 of 184, missed measured ordered moments by 0.3 μB on average, and gave an order to 10 of 11 that really have none. Its competing phases and elements may have used any of our builds. Put on one zero, their energies agreed within 0.13 meV per atom in nine of ten, but about one magnetic run in fifty ended in another state."}, "notes": ["The moments are spins alone, and a site's is that within a sphere whose radius is about 0.4 of its atom's shortest bond.", "A label such as Ni1 counts that element's sites, in the structure's order.", "The values with spin–orbit coupling rest on a further run, with no atom moved and the spins started along c. All the others leave it out.", "In our tests on oxides of divalent Mn or Ni, the gap in r²SCAN with a U was mostly too narrow, by up to 1.8 eV."], "caution": "Some of these results are doubtful; see the notes after them.", "values": {"magnetic_order": "antiferromagnetic", "kind_of_order_is_decided_in_this_method": true, "net_moment_μB_per_formula_unit": 0.0, "site_moments_μB": {"Ni1": [1.69, -1.69], "Ni2": [1.69, -1.69], "O1": [0.04, -0.04], "O2": [0.08, -0.08, 0.0], "O3": [0.09, -0.09]}, "with_spin_orbit": {"sizes_of_spin_moments_μB": {"Ni": 1.68}}, "without_it_on_the_same_k_points": {"sizes_of_spin_moments_μB": {"Ni": 1.69}}, "list_of_orders": [{"order": "the ground state's order (spins opposed in half of the Ni2–Ni2 pairs at 3.05 Å, none of the Ni1–Ni2 pairs at 3.06 Å and none of the Ni1–Ni1 pairs at 5.65 Å)", "energy_meV_per_magnetic_atom": -2.1}, {"order": "spins opposed in half of the Ni2–Ni2 pairs at 3.05 Å, none of the Ni1–Ni2 pairs at 3.06 Å and all of the Ni1–Ni1 pairs at 5.65 Å", "energy_meV_per_magnetic_atom": -2.1}, {"order": "spins opposed in none of the Ni2–Ni2 pairs at 3.05 Å, none of the Ni1–Ni2 pairs at 3.06 Å and all of the Ni1–Ni1 pairs at 5.65 Å", "energy_meV_per_magnetic_atom": -0.1}, {"order": "parallel spins", "energy_meV_per_magnetic_atom": 0}, {"order": "spins opposed in all of the Ni2–Ni2 pairs at 3.05 Å, none of the Ni1–Ni2 pairs at 3.06 Å and all of the Ni1–Ni1 pairs at 5.65 Å", "energy_meV_per_magnetic_atom": 2.8}]}, "structure": {"cell": {"a": 5.265, "b": 15.297, "c": 5.646, "beta": 107.07}, "sites": [["Na", "4g", 0, 0.0941, 0], ["Na", "4g", 0, 0.3001, 0], ["Ni", "2c", 0, 0, 0.5], ["Ni", "4h", 0, 0.1998, 0.5], ["Sb", "4h", 0, 0.3969, 0.5], ["O", "4i", 0.2807, 0, 0.3052], ["O", "8j", 0.228, 0.3054, 0.7089], ["O", "8j", 0.2427, 0.1017, 0.6936]], "relaxed_in": "r²SCAN+U (U = 2.4 eV on Ni)", "starting_structure": "a calculated one from the Materials Project"}, "ground_state": {"method": "r²SCAN+U", "program": "dft", "energy_above_hull_meV_per_atom": 18}, "notes_on_the_results": {"notes": ["By their coarse meshes of k-points, the list's energies can be several meV off.", "Spins are opposed in half of the Ni2–Ni2 pairs at 3.05 Å and in none of the Ni1–Ni2 pairs at 3.06 Å. The spins form (110) layers 1.0 to 2.9 Å apart, three up and three down.", "This is the lowest state found from 14 collinear starts. The list's distances and energies, per Ni, are from rougher runs with fewer k-points, on the structure relaxed from parallel spins. With the full k-points, and relaxed only where that promised a gain, this state lies 2.1 meV per Ni below parallel spins. Relaxing this order promised next to no gain, so its structure is the one to which the parallel start relaxed. The list leaves out further states, from +0.7 up."]}}